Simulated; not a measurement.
{"formula": "Ca3BiP", "space_group": "Pmmn", "property": "Bader charges", "method": {"name": "r²SCAN+rVV10, with Bader's analysis of the density", "program": "our DFT code", "known_error": "In our tests on over 100 crystals, our DFT code's and VASP's mean charges of an element differed by 0.01 e in the median, and by about 0.3 e at most, in perchlorates, where our DFT code's match a calculation with all the electrons."}, "notes": ["A Bader charge is not an oxidation state: in a salt it's usually smaller, and in an alloy it also counts how the atoms share the space.", "Our own script averages the atoms' charges, and gives any maximum of the density on a bond between two like atoms of a non-metal or metalloid to those atoms.", "The values leave out spin–orbit coupling.", "The remaining notes are on the crystal's structure and ground state.", "The ground state's two gaps alone don't show whether spin–orbit coupling has inverted the bands.", "Without spin–orbit coupling, the gap in r²SCAN+rVV10 of a compound of Pb, Bi or Po can be far wider than the real one, as it is in PbTe and Bi₂Te₃.", "With spin–orbit coupling a gap in r²SCAN+rVV10 is usually too narrow, unless the bands are inverted, so it needn't be nearer the real one than the gap without."], "caution": "The crystal's structure or ground state is in some doubt; see the notes after the results.", "structure": {"origin_choice": 2, "cell": {"a": 4.54, "b": 7.121, "c": 9.041}, "sites": [["Ca", "2a", 0.25, 0.25, 0.0764], ["Ca", "4e", 0.25, 0.0077, 0.6569], ["Bi", "2b", 0.25, 0.75, 0.1525], ["P", "2a", 0.25, 0.25, 0.3957]], "relaxed_in": "r²SCAN+rVV10", "starting_structure": "a calculated one from the Alexandria database"}, "values": {"mean_charges_e": {"Ca": 1.39, "Bi": -2.03, "P": -2.13}, "mean_basin_volumes_Å3": {"Ca": 15.8, "Bi": 57.7, "P": 41.2}}, "ground_state": {"method": "r²SCAN+rVV10", "program": "our DFT code", "energy_above_hull_meV_per_atom": 16, "magnetic_order": "none"}, "notes_on_the_results": {"notes": ["The remaining notes are on the crystal's structure and ground state.", "The crystal lies 16 meV per atom above another structure of this formula, one from OQMD in space group Pnma."]}, "run_times": {"this_property": ["Our DFT code, r²SCAN+rVV10 single point with Bader charges (10 atoms, 120 k-points): 27 s on 4 vCPUs (Intel Xeon)."]}}